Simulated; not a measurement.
{"formula": "Tl3PbPu2S6", "space_group": "C2/m", "property": "Bader charges", "method": {"name": "r²SCAN+rVV10, with Bader's analysis of the density", "program": "our DFT code", "known_error": "In our tests on over 100 crystals, our DFT code's and VASP's mean charges of an element differed by 0.01 e in the median, and by about 0.3 e at most, in perchlorates, where our DFT code's match a calculation with all the electrons."}, "notes": ["A Bader charge is not an oxidation state: in a salt it's usually smaller, and in an alloy it also counts how the atoms share the space.", "Our own script averages the atoms' charges, and gives any maximum of the density on a bond between two like atoms of a non-metal or metalloid to those atoms.", "Electrons between the atoms, as in an electride, count as an atom's unless the density has a maximum there.", "The values leave out spin–orbit coupling.", "The remaining notes are on the crystal's structure and ground state.", "A partly filled 5f shell has several states in r²SCAN, and a calculation can end in one that is up to 0.1 eV per atom above the lowest, with another gap and another ranking of the magnetic orders.", "r²SCAN puts the filled 5f levels of plutonium too high and the empty ones too low, which can close a gap, and then makes its magnetic order unreliable.", "r²SCAN+rVV10 can give a metal moments that are too large, or that the real one lacks, and can choose the wrong order."], "caution": "The crystal's structure or ground state is in some doubt; see the notes after the results.", "structure": {"cell": {"a": 7.175, "b": 12.303, "c": 7.683, "beta": 107.68}, "sites": [["Tl", "2a", 0, 0, 0], ["Tl", "4g", 0, 0.3404, 0], ["Pb", "2d", 0, 0.5, 0.5], ["Pu", "4h", 0, 0.1672, 0.5], ["S", "4i", 0.21, 0, 0.6987], ["S", "8j", 0.2483, 0.3214, 0.7087]], "relaxed_in": "r²SCAN+rVV10", "starting_structure": "a calculated one from the Alexandria database"}, "values": {"mean_charges_e": {"Tl": 0.6, "Pb": 1.05, "Pu": 1.89, "S": -1.11}, "mean_basin_volumes_Å3": {"Tl": 30.1, "Pb": 24.4, "Pu": 19.7, "S": 28.2}}, "ground_state": {"method": "r²SCAN+rVV10", "program": "our DFT code", "energy_above_hull_meV_per_atom": 0, "magnetic_order": "ferromagnetic", "kind_of_order_is_decided_in_this_method": false}, "notes_on_the_results": {"notes": ["The remaining notes are on the crystal's structure and ground state.", "The ground state's moments on plutonium are the spins alone, without the orbital moments that spin–orbit coupling brings. The real moments on plutonium, and their order, may be quite different, or they may vanish.", "The magnetic order is undecided, since the lowest states are too close to rank with confidence.", "A distortion to a lower symmetry shifts atoms by up to 0.03 Å, which is averaged out in the structure that is given.", "The ground state's bands, in r²SCAN+rVV10, touch or overlap only slightly, and that functional can close a real gap.", "Spin–orbit coupling takes the ground state's density of states at the Fermi level from 0.13 to 0.39 per eV per atom."]}, "run_times": {"this_property": ["Our DFT code, r²SCAN+rVV10 single point with Bader charges (48 atoms, 96 k-points, spin-polarised): 35 min on 16 vCPUs (Intel Xeon)."]}}